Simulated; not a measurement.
{"formula": "LaRh3GeB", "space_group": "Cmcm", "property": "electric field gradients and quadrupole couplings", "method": {"name": "r²SCAN", "program": "dft", "known_error": "In our tests on 74 crystals, 83 quadrupole couplings of various elements lay typically 10% from the measured ones, and within 25% four times in five, though small ones can be far off."}, "notes": ["The gradients are for atoms at rest. Vzz is the tensor's principal value of largest size. A coupling is the size of eQVzz/h, for the isotope's tabulated quadrupole moment Q (Stone, IAEA, INDC(NDS)-0833, 2021). A site's number counts its element's sites in the structure's order."], "caution": "Some of these results are doubtful; see the notes after them.", "values": {"sites": {"La": {"Vzz_1e21_V_per_m2": 3.53, "asymmetry": 0.14, "isotope": "139La", "quadrupole_coupling_size_MHz": 17.6, "highest_NQR_line_MHz": 3.76}, "Rh1": {"Vzz_1e21_V_per_m2": -16.9, "asymmetry": 0.04}, "Rh2": {"Vzz_1e21_V_per_m2": 1.48, "asymmetry": 0.17}, "Ge": {"Vzz_1e21_V_per_m2": -11.0, "asymmetry": 0.13, "isotope": "73Ge", "quadrupole_coupling_size_MHz": 52.1, "highest_NQR_line_MHz": 8.67}, "B": {"Vzz_1e21_V_per_m2": 0.63, "asymmetry": 0.17, "Vzz_axis": "along b (towards a neighbouring Rh)", "isotope": "11B", "quadrupole_coupling_size_MHz": 0.623, "highest_NQR_line_MHz": 0.313}}}, "structure": {"cell": {"a": 5.755, "b": 12.303, "c": 5.783}, "sites": [["La", "4c", 0, 0.2462, 0.25], ["Rh", "4c", 0, 0.6931, 0.25], ["Rh", "8e", 0.2543, 0, 0], ["Ge", "4c", 0, 0.8882, 0.25], ["B", "4c", 0, 0.5253, 0.25]], "relaxed_in": "r²SCAN", "starting_structure": "a calculated one from the Alexandria database"}, "ground_state": {"method": "r²SCAN", "program": "dft", "energy_above_hull_meV_per_atom": 48, "magnetic_order": "none"}, "notes_on_the_results": {"notes": ["By Löwdin's projections, B's p orbital along the axis of Vzz holds 0.79 electrons, and the two across it 0.84 each on average. These counts move charge from anions to cations, so they compare only between sites with like neighbours, and to about 0.03 electron. In our tests an imbalance of under 0.2 electron followed the gradient poorly.", "At La, Rh1, Rh2 and Ge, a coarser mesh of k-points may change the gradient by up to a quarter, or by 0.04 × 10²¹ V/m² where it is small."]}, "run_times": {"this_property": ["r²SCAN single point with electric field gradients, 2 runs (12 atoms): 12 s (480 k-points) and 16 s (972 k-points) on 16 vCPUs (AMD EPYC).", "r²SCAN single point (12 atoms, 480 k-points): 14 s on 16 vCPUs (AMD EPYC).", "Together these used 11 vCPU-minutes."]}}